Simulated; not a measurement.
{"material": "I4/mcm CoSn₂(101) on Pm-3n Nb₃Au(110)", "family": "joints between two conductors", "design": {"substrate": "Nb3Au", "film": "CoSn2", "fit": 1}, "method": "One abrupt interface between two stoichiometric slabs in vacuum, at 0 K, with the film strained to the substrate. Indices are on the axes of each space group's standard setting. Each crystal was relaxed beforehand in r²SCAN+rVV10 in VASP. The learned potential PET-MAD ranked its faces and endings, and with D3 chose the arrangement, and but for magnetic metals and some other magnets set the film's thinning and inner displacements and each slab's far face, which DFT holds as they are. r²SCAN+rVV10 in our DFT code (PAW, 480 eV, dipole correction) relaxed up to 6 Å on each side of the interface, and the same atoms of each slab alone, for up to three pairs of endings. The values are those of the pair with the highest work of separation less the cost of its two cuts, which is the potential's less what the bare slabs gain in DFT.", "check_against_measurements": {"summary": "The works were compared with published values for 30 pairs. The 6 pairs of solid elements, whose values rest on estimated surface energies, were 0.27 J/m² off (root mean square), but the 24 of a metal on a carbide, nitride or boride, mostly measured as liquid drops and then raised by 28% (the median by which the solid metals' calculated surface energies exceed their liquids' measured surface tensions), were 1.3 J/m² too high on average, and their differences hardly beat predicting none (1.15 against 1.26 J/m²). The work functions of 41 faces, nearly all of elements, were 0.31 eV off, and 0.11 eV too low on average. Works between other compounds, and the distance, are unchecked. About a fifth of the library was added after this comparison: most of its magnets, ordered alloys and semimetals, every crystal of over 24 atoms, and those with Pr, Nd or a noble gas.", "properties": {"work of separation": {"bar": "missed, with an error in a change of 1.18 J/m², against a bar of 0.45 and 1.44 for predicting no change", "least_change_taken_as_resolved": "1.45 J/m²"}, "contact potential": {"bar": "missed, with an error in a change of 0.41 eV, against a bar of 0.30 and 0.82 for predicting no change", "least_change_taken_as_resolved": "0.45 eV"}}}, "warnings": ["Nothing tests how far the two crystals would react in time, or whether this interface could be grown. Other faces, endings or oxygen contents can give very different values."], "substrate": {"formula": "Nb3Au", "space_group": "Pm-3n", "lattice_lengths_A": [5.203, 5.203, 5.203], "face": "(110)", "cells_in_the_ending": 1, "outer_planes_before_relaxing": "Nb₂, Nb₂ at 0.9 Å, Au₂ at 1.8 Å, Nb₂ at 2.8 Å", "on_the_relaxed_bare_face": "each element's outermost atom lies at a depth of 0.0 Å for Nb and 1.4 Å for Au", "bare_work_function_eV": 4.17}, "film": {"formula": "CoSn2", "space_group": "I4/mcm", "lattice_lengths_A": [6.29, 6.29, 5.416], "face": "(101)", "cells_in_the_ending": 1, "outer_planes_before_relaxing": "Sn, Co at 0.3 Å, Sn at 0.7 Å, Sn at 2.1 Å", "on_the_relaxed_bare_face": "each element's outermost atom lies at a depth of 0.0 Å for Sn and 0.6 Å for Co", "note": "The lattice lengths are the unstrained crystal's, and the bare levels the strained film's.", "bare_work_function_eV": 4.44}, "fit": "3 cells of CoSn₂(101) on 2 of Nb₃Au(110), with [1-1-1] along [001], in 76.6 Å² and 118 atoms; the film is strained by +2.4% and −4.5% in the plane and +0.7% along its normal", "values": {"work_of_separation_J_per_m2": 3.28, "shortest_distance_across_A": 2.49, "contact_potential_eV": 0.27}, "standard_errors": {}, "definitions": {"work_of_separation_J_per_m2": "The energy to part the interface into two relaxed slabs, with the film still strained.", "shortest_distance_across_A": "The shortest distance between an atom of the substrate and one of the film.", "contact_potential_eV": "The film's work function less the substrate's, on the bare faces that join."}, "search": ["the learned potential PET-MAD, with D3's dispersion, relaxed 32 placings of 3 pairs of endings, and has a work of separation of 3.37 J/m² for this one", "Nb₃Au ends, before relaxing and in one cell of its face, in Nb₂, Nb₂ at 0.9 Å, Au₂ at 1.8 Å, Nb₂ at 2.8 Å", "CoSn₂ ends, before relaxing and in one cell of its face, in Sn, Co at 0.3 Å, Sn at 0.7 Å, Sn at 2.1 Å"], "other_endings": ["in the same DFT with Nb₃Au ending in Au, Nb₂ at 0.9 Å, Nb₂ at 1.8 Å, Nb₂ at 2.8 Å (the cut goes through a plane of Au₂, and leaves it partly filled, with Au), which ranks 0.15 J/m² behind: contact potential +0.00 eV and work of separation 3.14 J/m², with a bare work function of 4.43 eV for Nb₃Au and Co–Nb nearest across (its joined cell's furthest atom, of Sn, moved 1.77 Å; less sure, for a rearranged joined cell)", "in the same DFT with Nb₃Au ending in Nb₂, Au₂ at 0.9 Å, Nb₂ at 1.8 Å, Nb₂ at 2.8 Å, which ranks 0.37 J/m² behind: contact potential +0.54 eV and work of separation 2.90 J/m², with a bare work function of 3.90 eV for Nb₃Au and Co–Nb nearest across (its joined cell's furthest atom, of Sn, moved 1.51 Å; less sure, for a rearranged joined cell)"], "bonding": "shortest distance across 2.49 Å (Co–Nb, the film's atom first); contacts within 1.17 times their covalent radii and 0.7 Å of both atoms' shortest: Co–Nb 9.1 per nm² at 2.49–3.13 Å, Sn–Nb 22.2 per nm² at 2.70–3.18 Å, Sn–Au 2.6 per nm² at 2.90–3.09 Å", "structure": {"cell_A": [[5.203, 0.0, 0.0], [0.0, 14.717, 0.0], [0.0, 0.0, 40.32]], "symbols": "Nb Nb Au Au Nb Nb Nb Nb Nb Nb Au Au Nb Nb Nb Nb Nb Nb Au Au Nb Nb Nb Nb Nb Nb Au Au Nb Nb Nb Nb Nb Nb Au Au Nb Nb Nb Nb Nb Nb Au Au Nb Nb Nb Nb Nb Nb Au Au Nb Nb Nb Nb Nb Nb Au Au Nb Nb Nb Nb Sn Co Sn Sn Co Sn Sn Co Sn Sn Co Sn Sn Co Sn Sn Co Sn Sn Co Sn Sn Co Sn Sn Co Sn Sn Co Sn Sn Co Sn Sn Co Sn Sn Co Sn Sn Co Sn Sn Co Sn Sn Co Sn Sn Co Sn Sn Co Sn", "substrate_atoms": 64, "positions_from_the_learned_potential_A": [[2.61, 1.03, 7.19], [0.01, 2.64, 7.19], [0.0, 14.65, 7.86], [2.61, 3.74, 7.86], [2.6, 6.49, 8.77], [0.0, 4.54, 8.77], [1.31, 1.84, 9.71], [3.91, 1.84, 9.71], [2.61, 4.65, 10.56], [0.0, 6.39, 10.56], [0.0, 3.68, 11.52], [2.6, 0.0, 11.52], [2.6, 2.76, 12.43], [0.0, 0.92, 12.43], [1.3, 5.52, 13.35], [3.9, 5.52, 13.35], [2.6, 0.92, 14.27], [0.0, 2.76, 14.27], [0.0, 0.0, 15.19], [2.6, 3.68, 15.19], [2.57, 6.41, 16.1], [5.19, 4.56, 16.12], [1.31, 1.81, 17.15], [3.91, 1.79, 17.03], [2.49, 4.51, 17.93], [5.05, 6.52, 17.85], [5.04, 3.54, 18.84], [2.76, 0.06, 18.89], [2.43, 2.88, 20.09], [0.32, 0.84, 20.15], [1.05, 5.66, 20.21], [3.69, 5.64, 20.39], [2.61, 8.39, 7.19], [0.01, 9.99, 7.19], [0.0, 7.29, 7.86], [2.61, 11.1, 7.86], [2.6, 13.85, 8.77], [0.0, 11.9, 8.77], [1.31, 9.2, 9.71], [3.91, 9.2, 9.71], [2.61, 12.0, 10.56], [0.0, 13.75, 10.56], [0.0, 11.04, 11.52], [2.6, 7.36, 11.52], [2.6, 10.12, 12.43], [0.0, 8.28, 12.43], [1.3, 12.88, 13.35], [3.9, 12.88, 13.35], [2.6, 8.28, 14.27], [0.0, 10.12, 14.27], [0.0, 7.36, 15.19], [2.6, 11.04, 15.19], [2.61, 13.81, 16.16], [0.01, 12.0, 16.13], [1.26, 9.26, 17.01], [3.87, 9.2, 16.99], [2.71, 11.9, 17.97], [0.1, 13.87, 18.01], [0.01, 10.96, 18.78], [2.47, 7.47, 18.74], [2.69, 10.02, 20.01], [5.05, 8.28, 19.92], [1.49, 12.67, 20.3], [4.05, 12.87, 20.72], [2.54, 6.3, 33.13], [5.17, 6.03, 32.53], [1.2, 3.63, 32.59], [3.84, 4.35, 31.09], [0.13, 2.14, 30.61], [1.06, 6.42, 30.33], [1.23, 3.84, 29.0], [3.86, 3.19, 28.61], [3.63, 5.81, 28.31], [0.92, 6.57, 27.0], [2.41, 4.2, 26.66], [5.01, 3.56, 26.28], [3.63, 5.9, 25.03], [0.97, 5.34, 24.84], [2.19, 2.98, 24.34], [4.97, 3.47, 21.76], [4.78, 6.12, 22.6], [2.14, 5.37, 22.66], [4.28, 1.39, 33.13], [1.7, 1.12, 32.53], [2.94, 13.44, 32.59], [0.38, 14.16, 31.09], [1.87, 11.95, 30.61], [2.8, 1.52, 30.33], [2.97, 13.65, 29.0], [0.39, 13.0, 28.61], [0.16, 0.9, 28.31], [2.63, 1.56, 26.97], [4.1, 14.06, 26.54], [1.51, 13.4, 26.2], [5.03, 1.07, 24.77], [2.55, 0.39, 24.55], [4.01, 12.8, 24.1], [1.22, 13.65, 22.83], [1.07, 1.52, 22.56], [3.37, 0.8, 21.95], [0.81, 11.2, 33.13], [3.43, 10.93, 32.53], [4.67, 8.54, 32.59], [2.11, 9.26, 31.09], [3.6, 7.05, 30.61], [4.53, 11.33, 30.33], [4.7, 8.75, 29.0], [2.13, 8.1, 28.61], [1.89, 10.71, 28.31], [4.37, 11.42, 26.86], [0.68, 9.18, 26.54], [3.3, 8.54, 26.19], [1.69, 10.81, 24.72], [4.37, 10.13, 24.4], [0.72, 7.92, 24.08], [3.29, 8.45, 22.47], [2.85, 11.25, 22.34], [0.24, 10.47, 21.85]], "relaxed_positions_A": [[2.61, 1.03, 7.19], [0.01, 2.64, 7.19], [0.0, 14.65, 7.86], [2.61, 3.74, 7.86], [2.6, 6.49, 8.77], [0.0, 4.54, 8.77], [1.31, 1.84, 9.71], [3.91, 1.84, 9.71], [2.61, 4.65, 10.56], [0.0, 6.39, 10.56], [0.0, 3.68, 11.52], [2.6, 0.0, 11.52], [2.6, 2.76, 12.43], [0.0, 0.92, 12.43], [1.3, 5.52, 13.35], [3.9, 5.52, 13.35], [2.6, 0.92, 14.27], [0.0, 2.76, 14.27], [0.0, 0.0, 15.19], [2.6, 3.68, 15.19], [2.56, 6.43, 16.09], [5.2, 4.59, 16.11], [1.31, 1.8, 17.16], [3.89, 1.82, 17.01], [2.48, 4.5, 17.95], [5.05, 6.5, 17.89], [5.04, 3.56, 18.83], [2.77, 0.03, 18.9], [2.45, 2.83, 20.06], [0.27, 0.83, 20.14], [1.08, 5.62, 20.24], [3.7, 5.61, 20.42], [2.61, 8.39, 7.19], [0.01, 9.99, 7.19], [0.0, 7.29, 7.86], [2.61, 11.1, 7.86], [2.6, 13.85, 8.77], [0.0, 11.9, 8.77], [1.31, 9.2, 9.71], [3.91, 9.2, 9.71], [2.61, 12.0, 10.56], [0.0, 13.75, 10.56], [0.0, 11.04, 11.52], [2.6, 7.36, 11.52], [2.6, 10.12, 12.43], [0.0, 8.28, 12.43], [1.3, 12.88, 13.35], [3.9, 12.88, 13.35], [2.6, 8.28, 14.27], [0.0, 10.12, 14.27], [0.0, 7.36, 15.19], [2.6, 11.04, 15.19], [2.6, 13.8, 16.13], [-0.0, 11.98, 16.11], [1.24, 9.28, 17.03], [3.85, 9.15, 17.0], [2.65, 11.9, 17.99], [0.08, 13.89, 17.95], [-0.07, 10.99, 18.81], [2.46, 7.47, 18.79], [2.64, 10.04, 20.06], [5.04, 8.27, 19.92], [1.44, 12.71, 20.31], [3.99, 12.9, 20.78], [2.56, 6.3, 33.22], [5.18, 6.03, 32.63], [1.22, 3.63, 32.69], [3.86, 4.36, 31.19], [0.15, 2.14, 30.71], [1.08, 6.43, 30.42], [1.25, 3.84, 29.09], [3.88, 3.2, 28.71], [3.65, 5.81, 28.4], [0.95, 6.58, 27.06], [2.44, 4.17, 26.74], [5.04, 3.55, 26.36], [3.64, 5.88, 25.11], [0.99, 5.36, 24.9], [2.13, 2.98, 24.37], [5.02, 3.46, 21.73], [4.78, 6.13, 22.61], [2.15, 5.45, 22.71], [4.3, 1.39, 33.22], [1.72, 1.12, 32.63], [2.96, 13.44, 32.69], [0.39, 14.17, 31.19], [1.89, 11.95, 30.71], [2.82, 1.52, 30.42], [2.99, 13.65, 29.09], [0.41, 13.01, 28.71], [0.18, 0.9, 28.4], [2.66, 1.56, 27.03], [4.14, 14.05, 26.62], [1.56, 13.41, 26.28], [5.08, 1.03, 24.82], [2.6, 0.39, 24.58], [4.05, 12.78, 24.14], [1.29, 13.64, 22.86], [1.08, 1.51, 22.55], [3.44, 0.84, 22.04], [0.83, 11.2, 33.22], [3.45, 10.93, 32.63], [4.69, 8.54, 32.69], [2.13, 9.26, 31.19], [3.62, 7.05, 30.71], [4.55, 11.33, 30.42], [4.72, 8.75, 29.09], [2.15, 8.1, 28.71], [1.91, 10.72, 28.4], [4.41, 11.42, 26.93], [0.7, 9.19, 26.62], [3.33, 8.56, 26.25], [1.7, 10.8, 24.76], [4.39, 10.13, 24.41], [0.7, 7.92, 24.12], [3.26, 8.45, 22.49], [2.84, 11.23, 22.37], [0.21, 10.47, 21.84]], "largest_force_eV_per_A": 0.046}, "run_times": ["structure search with the learned potential PET-MAD and D3 (118 atoms): 193 s on 16 vCPUs (Intel Xeon).", "r²SCAN+rVV10 relaxation of a slab in our DFT code, 7 runs (54 to 118 atoms): 91 to 634 s each on 16 vCPUs (AMD EPYC, Intel Xeon).", "r²SCAN+rVV10 single point of a slab in our DFT code, 7 runs (54 to 118 atoms): 39 to 251 s each on 16 vCPUs (AMD EPYC, Intel Xeon)."]}